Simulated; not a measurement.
{"material": "amorphous Ge₄₀Sb₁₃Se₂₄S₂₃", "family": "selector and phase-change alloys", "design": {"base": "Ge", "second": "Sb", "second_percent": 13, "third": "S", "third_percent": 23, "fourth": "Se", "fourth_percent": 24}, "nominal_atomic_percent": {"Ge": 40.0, "S": 23.0, "Sb": 13.0, "Se": 24.0}, "method": "One cell of this glass, which learned potentials quenched from the melt and DFT then relaxed. One cell's values scatter about the glass's. The melts were cooled under a load, which was chosen to bring six trial glasses near their measured densities. So fast a quench leaves more disorder than a real glass has, and the composition may really crystallise or unmix. VASP then calculated the cells in r²SCAN+rVV10 at one k-point, without spin. A cell counts as relaxed if no force is over 0.15 eV/Å. A learned potential proposes how the ions follow a strain or a field, and directions in which it slides are pinned. That can leave one cell's modulus a fifth too high. The moduli are Voigt's averages, an upper bound. Neighbours are counted within 0.4 Å of the sum of their covalent radii but not across four-membered rings, and their means are over the atoms. The mean bond length averages each kind of bond's median. The formation energy is from the elements' crystals and molecules, whose runs had their own cutoff and k-meshes, with no correction. The electrons' responses are plain r²SCAN's. The spectrum is of independent electrons on a finer mesh, with the empty bands raised by HSE06's shift. Tauc's line is fitted where α is 100,000 to 400,000 per cm. The index is at 1550 nm, from that spectrum alone. The index leaves out the defects' absorption, below the Tauc gap or under 0.25 eV in r²SCAN. A nearly gapless cell's index can be a fifth from the others'.", "check_against_measurements": {"summary": "Against measurements on chalcogenide films and glasses, this method's mean error, and its root-mean-square error in a change, were: density 3% low and 4% (32 cases, and 1 with no value); Young's modulus 14% low and 20% (32 cases); index 7% high and 11% (18 cases); dielectric constant κ 4% high and 24% (8 cases, and 2 with no value); Tauc gap 22% low and 29% (27 cases). Over amorphous materials of all sorts, they were 1% high and 2% for 50 bond lengths, and 1% high and 13% for 53 coordination numbers. Between like materials the Tauc gap did no better than predicting no change. There were too few cases to judge dielectric constant κ. No formation energy or thermal conductivity was compared.", "properties": {"density": {"bar": "met", "least_change_taken_as_resolved": "10%"}, "Young's modulus": {"bar": "missed, with an error in a change of 20%, against a bar of 13% and 44% for predicting no change", "least_change_taken_as_resolved": "22%"}, "refractive index": {"bar": "missed, with an error in a change of 11%, against a bar of 3.5% and 22% for predicting no change", "least_change_taken_as_resolved": "13%"}, "mean bond length": {"bar": "missed, with an error in a change of 2.7% among films, against a bar of 2% and 22% for predicting no change", "least_change_taken_as_resolved": "4%"}, "mean coordination number": {"bar": "missed, with an error in a change of 13% (15% among films), against a bar of 10% and 69% for predicting no change", "least_change_taken_as_resolved": "17%"}}, "failed": {"Tauc gap, between like materials": "an error in a change of 29%, against a bar of 9% and 24% for predicting no change"}}, "atoms_in_the_cell": {"Ge": 40, "S": 23, "Sb": 14, "Se": 24}, "density_g_per_cm3": 4.619, "youngs_modulus_gpa": 42.151, "mean_coordination": 2.931, "mean_bond_length_angstrom": 2.465, "formation_energy_ev_per_atom": -0.132, "static_dielectric_constant": 19.511, "refractive_index": 3.527, "tauc_gap_ev": 0.984, "bulk_modulus_gpa": 28.921, "shear_modulus_gpa": 16.765, "electronic_dielectric_constant": 11.714, "hse06_gap_between_levels_at_gamma_ev": 0.687, "failures": [], "structure_from_the_learned_potential": {"cubic_cell_side_angstrom": 13.849, "positions_angstrom": {"Ge": [[0.109, 6.168, 7.761], [1.921, 2.9, 3.09], [5.935, 3.581, 1.071], [6.329, 10.355, 11.244], [3.267, 12.815, 4.273], [3.912, 1.439, 3.763], [3.604, 13.183, 10.181], [5.342, 10.073, 5.882], [2.277, 11.193, 1.033], [7.742, 11.262, 9.382], [8.781, 1.964, 12.282], [13.731, 8.907, 4.833], [4.064, 11.367, 11.819], [3.775, 6.353, 8.19], [12.135, 8.487, 1.235], [9.47, 9.212, 13.035], [10.095, 10.963, 10.048], [10.468, 2.075, 5.764], [1.74, 13.063, 8.664], [1.05, 4.691, 4.71], [7.467, 10.784, 6.922], [10.811, 6.251, 1.152], [7.597, 4.826, 6.599], [13.077, 4.223, 12.939], [13.182, 6.943, 10.991], [1.743, 3.907, 10.428], [2.212, 11.877, 6.495], [3.85, 5.884, 2.398], [4.475, 1.504, 10.924], [0.277, 1.754, 1.51], [13.045, 10.001, 8.293], [13.245, 0.555, 7.071], [9.953, 7.289, 6.467], [2.299, 8.86, 4.206], [8.864, 13.242, 4.599], [5.215, 3.378, 9.357], [7.311, 5.27, 12.355], [2.081, 8.814, 1.725], [11.442, 12.953, 11.194], [12.46, 7.176, 6.078]], "S": [[12.956, 3.707, 1.229], [7.227, 3.897, 10.236], [2.724, 9.553, 11.655], [2.538, 4.379, 1.477], [1.612, 12.447, 2.792], [3.905, 5.085, 10.187], [12.605, 5.394, 9.377], [10.893, 10.725, 7.949], [4.991, 12.906, 8.478], [0.397, 8.155, 0.28], [4.086, 12.159, 0.085], [5.789, 4.887, 2.927], [1.267, 4.386, 6.931], [12.979, 2.387, 11.686], [5.181, 4.716, 13.181], [10.257, 0.292, 9.526], [11.258, 10.24, 0.031], [10.655, 13.661, 5.864], [0.203, 1.153, 4.922], [5.665, 7.883, 5.465], [7.259, 12.915, 6.064], [0.432, 11.77, 13.732], [1.309, 1.325, 8.219]], "Sb": [[4.969, 4.056, 6.643], [8.083, 13.357, 1.206], [6.136, 7.93, 8.652], [12.516, 0.328, 3.151], [10.669, 2.663, 3.167], [9.342, 9.653, 5.388], [0.334, 9.975, 12.081], [7.447, 8.13, 3.744], [10.244, 2.722, 9.358], [8.551, 6.268, 8.639], [8.984, 5.775, 4.464], [6.554, 0.344, 12.092], [0.857, 0.913, 12.713], [7.205, 13.832, 9.288]], "Se": [[5.365, 1.693, 5.609], [2.824, 6.42, 4.551], [11.289, 5.694, 12.486], [4.965, 11.193, 3.744], [9.306, 11.719, 2.855], [10.075, 8.643, 10.812], [1.671, 7.531, 8.927], [12.735, 5.599, 4.245], [13.717, 11.962, 9.821], [1.125, 5.528, 12.245], [10.108, 0.326, 13.712], [5.014, 1.405, 1.561], [8.321, 1.386, 3.305], [2.893, 2.609, 12.392], [13.742, 11.107, 6.062], [12.086, 2.868, 7.32], [7.736, 10.856, 13.153], [8.749, 7.462, 0.591], [8.263, 3.533, 0.364], [12.329, 9.866, 3.157], [3.375, 9.926, 7.214], [8.498, 2.546, 7.145], [5.99, 8.008, 11.256], [4.072, 7.735, 0.961]]}}, "structure_relaxed_by_dft": {"cubic_cell_side_angstrom": 13.757, "positions_angstrom": {"Ge": [[0.116, 6.214, 7.684], [1.823, 2.831, 3.048], [5.925, 3.549, 1.044], [6.312, 10.283, 11.243], [3.276, 12.763, 4.25], [3.853, 1.467, 3.735], [3.631, 13.122, 10.194], [5.359, 10.047, 5.867], [2.252, 11.087, 1.051], [7.749, 11.253, 9.423], [8.789, 1.98, 12.191], [13.669, 8.925, 4.768], [4.062, 11.286, 11.798], [3.736, 6.337, 8.075], [12.059, 8.368, 1.208], [9.324, 9.095, 13.026], [10.075, 10.908, 10.129], [10.4, 2.114, 5.841], [1.798, 13.019, 8.644], [1.067, 4.666, 4.637], [7.474, 10.723, 6.97], [10.77, 6.099, 1.135], [7.542, 4.741, 6.485], [12.842, 3.984, 12.576], [12.907, 6.953, 10.974], [1.61, 3.87, 10.138], [2.228, 11.87, 6.46], [3.83, 5.831, 2.361], [4.403, 1.592, 10.879], [0.363, 1.51, 1.341], [12.996, 9.924, 8.233], [13.189, 0.622, 7.052], [9.914, 7.267, 6.495], [2.344, 8.846, 4.159], [8.815, 13.217, 4.626], [5.113, 3.365, 9.199], [7.284, 5.229, 12.212], [2.064, 8.715, 1.677], [11.426, 12.917, 11.284], [12.397, 7.189, 5.981]], "S": [[12.843, 3.408, 0.945], [7.143, 3.894, 10.071], [2.691, 9.483, 11.666], [2.496, 4.346, 1.44], [1.568, 12.238, 2.867], [3.796, 5.06, 10.05], [12.302, 5.609, 9.188], [10.844, 10.693, 8.019], [4.996, 12.839, 8.431], [0.396, 8.058, 0.212], [4.096, 12.021, 0.184], [5.793, 4.86, 2.896], [1.265, 4.429, 6.872], [12.635, 2.259, 11.179], [5.163, 4.641, 13.045], [10.255, 0.328, 9.612], [11.127, 10.133, 0.072], [10.609, 13.588, 5.905], [0.232, 1.143, 4.856], [5.687, 7.862, 5.376], [7.208, 12.865, 6.093], [0.318, 11.656, 13.753], [1.368, 1.366, 8.175]], "Sb": [[4.911, 4.058, 6.458], [8.036, 13.344, 1.167], [6.088, 7.868, 8.62], [12.457, 0.249, 3.127], [10.679, 2.642, 3.224], [9.368, 9.65, 5.416], [0.286, 9.97, 11.954], [7.485, 8.165, 3.678], [10.56, 2.77, 9.758], [8.405, 6.094, 8.635], [8.958, 5.772, 4.443], [6.517, 0.444, 12.016], [1.108, 0.522, 12.692], [7.196, 0.068, 9.198]], "Se": [[5.351, 1.654, 5.554], [2.846, 6.389, 4.522], [11.073, 5.581, 12.36], [5.032, 11.204, 3.745], [9.195, 11.687, 2.857], [9.855, 8.548, 10.786], [1.662, 7.533, 8.924], [12.702, 5.616, 4.105], [13.695, 11.891, 9.756], [0.943, 5.408, 12.028], [10.133, 0.305, 13.581], [4.971, 1.397, 1.498], [8.291, 1.455, 3.286], [2.651, 2.652, 12.157], [13.644, 11.104, 6.017], [12.06, 2.886, 7.372], [7.515, 10.621, 13.333], [8.679, 7.305, 0.66], [8.273, 3.523, 0.395], [12.197, 9.801, 3.103], [3.345, 9.873, 7.141], [8.375, 2.516, 7.001], [5.884, 7.934, 11.222], [4.094, 7.693, 0.944]]}}, "run_times": ["melt and quench on a learned NEP in LAMMPS, and an anneal on PET-MAD-S 1.6, 6 runs (95 to 101 atoms): 1,020 to 1,304 s each on 4 vCPUs (AMD EPYC).", "r²SCAN+rVV10 relaxation in VASP, 6 runs (95 to 101 atoms): 513 to 1,208 s each on 16 vCPUs (AMD EPYC, Intel Xeon).", "r²SCAN response to a field in VASP, 4 runs (95 to 101 atoms): 1,615 to 3,167 s each on 16 vCPUs (AMD EPYC, Intel Xeon).", "r²SCAN+rVV10 force constants in VASP, 4 runs (95 to 101 atoms): 500 to 714 s each on 16 vCPUs (AMD EPYC, Intel Xeon).", "r²SCAN+rVV10 elastic constants in VASP, 6 runs (95 to 101 atoms): 647 to 1,657 s each on 16 vCPUs (AMD EPYC, Intel Xeon).", "HSE06 levels in VASP, 4 runs (95 to 101 atoms): 109 to 206 s each on 16 vCPUs (AMD EPYC, Intel Xeon).", "r²SCAN optical spectrum in VASP, 4 runs (95 to 101 atoms): 480 to 789 s each on 16 vCPUs (AMD EPYC)."]}